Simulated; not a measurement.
{"formula": "Ba2CoIr3O12", "space_group": "C2/m", "property": "magnetic moments under pressure", "method": {"name": "r²SCAN+U (U = 2.3 eV on Co), from cells of slightly less and more volume with the shape and atoms relaxed, at 0 K", "program": "dft", "known_error": "In our tests of r²SCAN on three strongly magnetic metals, the net moment's fall with pressure was within 12% of the measured one in two of them, but three times too small in YFe₂, and in 29 crystals whose d ln m/d ln V was 1 or more, another meta-GGA found no magnetic order in half, and typically differed by a factor of two in the rest."}, "notes": ["The values leave out spin–orbit coupling.", "The remaining notes are on the crystal's structure and ground state.", "The magnetic orders were compared without spin–orbit coupling, which is strong on Ir, and can change which is lowest.", "r²SCAN+U can choose the wrong magnetic order, or give one to a crystal that really has none.", "With a U, an order of the d orbitals can distort a crystal far more than it really does."], "caution": "The crystal's structure or ground state is in some doubt; see the notes after the results.", "values": {"log_moment_slope_with_log_volume": 2.75, "hydrostatic_bulk_modulus_GPa": 116}, "structure": {"cell": {"a": 11.877, "b": 7.053, "c": 6.934, "beta": 124.01}, "sites": [["Ba", "4i", 0.356, 0, 0.6425], ["Co", "2a", 0, 0, 0], ["Ir", "2c", 0, 0, 0.5], ["Ir", "4e", 0.25, 0.25, 0], ["O", "4i", 0.0707, 0, 0.3156], ["O", "4i", 0.3367, 0, 0.0687], ["O", "8j", 0.1237, 0.1918, 0.0752], ["O", "8j", 0.1339, 0.1998, 0.6669]], "relaxed_in": "r²SCAN+U (U = 2.3 eV on Co)", "starting_structure": "a calculated one from the Alexandria database"}, "ground_state": {"method": "r²SCAN+U", "program": "dft", "energy_above_hull_meV_per_atom": 70, "magnetic_order": "ferrimagnetic", "kind_of_order_is_decided_in_this_method": false}, "notes_on_the_results": {"notes": ["With 2% less and more volume (steps of 0.02 in ln V), and the shape and atoms relaxed, in the same magnetic order, the pressure changes by +2.49 and −2.15 GPa, which is a bulk modulus of 116 GPa. Each 1% of volume changes a by 0.31%, b by 0.43% and c by 0.25%, and the angles too.", "The integral of the spin density's size, which is 0.36 μB per atom, changes by −6.06% when squeezed and by +4.93% when stretched, so d ln m/d ln V is 2.75. The net moment changes by −0.277 and +0.234 μB per formula unit.", "The remaining notes are on the crystal's structure and ground state.", "The crystal's structure is within 0.1 Å of space group R-3m.", "The crystal's relaxation began in space group R-3m with 18 atoms in the primitive cell, and didn't keep that symmetry.", "The magnetic order is undecided, since the lowest states are too close to rank with confidence.", "The crystal comes out as a metal with its U, which suits insulators: a U favours moments, and an order of charges or orbitals that would open a gap can be missed."]}, "run_times": {"this_property": ["r²SCAN+U relaxation in a fixed cell, 9 runs (18 atoms, 7×7×7 k-mesh, spin-polarised): from 68 s (3 steps) to 1.8 min (5 steps) on 16 vCPUs (AMD EPYC), summing to 14 min."]}}